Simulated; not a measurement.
{"formula": "CuAlBr4", "space_group": "P-42c", "property": "lattice thermal conductivity", "of": {"temperature_K": 300}, "method": {"name": "the phonons' Boltzmann equation with three-phonon, four-phonon and isotope scattering, and wave-like tunnelling between branches, on forces from r²SCAN+rVV10", "program": "The DFT code, phono3py 4.13 and FourPhonon 1.3, with our own scripts for the force constants", "known_error": "In our test of r²SCAN near 300 K on 44 crystals that are bonded in three dimensions, it lay typically 13% above single crystals' measured values and 50% above polycrystals', and one in ten was off by a factor of 2."}, "notes": ["The conductivity is a mean over directions, for the perfect lattice as it is at 0 K, whether or not that survives to this temperature.", "The force constants were fitted to the forces in 118 randomly displaced supercells, with Born charges found by perturbation theory with r²SCAN.", "The strongest bonds set the cubic forces' share, which says little of a loosely held atom.", "The carriers' medians are weighted by the heat that each mode carries, and that of the free path needn't be the product of the other two. These medians follow whichever modes still carry the heat, so more scattering can raise them.", "Branches are counted from the lowest at each wavevector.", "The phonons' mesh has 847 wavevectors, and a listed mode's share of the heat is that of all its equivalent wavevectors together. The modes nearest Γ also stand for the longer waves that the mesh misses, so their shares, and those of the lowest frequencies, depend on the mesh. The four-phonon rates are sampled at random, so the lifetime and share of a mode that is scattered mostly that way can be far off.", "Tunnelling between branches is in the conductivity, and is left out of the shares of the heat and of the medians.", "Wavevectors q are in the reciprocal axes of the conventional cell.", "The remaining notes are on the crystal's structure and ground state.", "r²SCAN+rVV10 puts Cu's and Ag's filled d levels too high, so such a compound's gap is typically 1 to 2 eV too narrow, and can close."], "caution": "Some of these results are doubtful; see the notes after them.", "structure": {"cell": {"a": 5.617, "c": 10.573}, "sites": [["Cu", "2e", 0, 0, 0], ["Al", "2b", 0.5, 0, 0.25], ["Br", "8n", 0.2479, 0.265, 0.6267]], "relaxed_in": "r²SCAN+rVV10", "starting_structure": "a measured one from the Crystallography Open Database"}, "values": {"conductivity_W_per_m_K": 0.74, "conductivity_by_axis_W_per_m_K": {"a": 0.63, "b": 0.63, "c": 0.95}, "isotopically_pure_conductivity_W_per_m_K": 0.74, "conductivity_in_100_nm_grains_W_per_m_K": 0.61, "conductivity_by_axis_within_one_100_nm_grain_W_per_m_K": {"a": 0.53, "b": 0.53, "c": 0.79}, "frequency_below_which_heat_is_carried_in_100_nm_grains_cm-1": {"50%": 28, "90%": 60}, "percent_of_heat_by_the_lowest_three_branches_in_100_nm_grains": 74, "lattice_thermal_diffusivity_mm2_per_s": 0.53, "isochoric_heat_capacity_MJ_per_m3_K": 1.4, "heat_carriers": {"median_free_path_nm": 15, "median_speed_km_per_s": 1.5, "median_lifetime_ps": 8.9, "percent_of_heat_capacity_that_carries_half_the_heat": 1.0}, "frequency_below_which_heat_is_carried_cm-1": {"50%": 26, "90%": 55}, "percent_of_heat_by_frequency_cm-1": {"0 to 10": 6, "10 to 20": 29, "20 to 30": 25, "30 to 40": 21, "40 to 50": 7, "50 to 60": 3, "60 to 70": 2, "70 to 80": 2, "over 80": 4}, "percent_of_heat_by_branch": {"1": 27, "2": 23, "3": 28, "4": 6, "5": 4, "6": 1, "7 to 36": 12}, "modes_that_carry_the_most_heat": [{"branch": 3, "at": "q = (1/11, 0, 0)", "equivalent_wavevectors": 4, "frequency_cm-1": 13, "speed_km_per_s": 2.4, "lifetime_ps": 31, "percent_of_heat": 3.3}, {"branch": 3, "at": "q = (0, 0, 1/7)", "equivalent_wavevectors": 2, "frequency_cm-1": 12, "speed_km_per_s": 2.7, "lifetime_ps": 62, "percent_of_heat": 3.3}, {"branch": 3, "at": "q = (1/11, 0, 1/7)", "equivalent_wavevectors": 8, "frequency_cm-1": 21, "speed_km_per_s": 2.9, "lifetime_ps": 14, "percent_of_heat": 3.3}, {"branch": 1, "at": "q = (1/11, 0, 1/7)", "equivalent_wavevectors": 8, "frequency_cm-1": 8, "speed_km_per_s": 1.2, "lifetime_ps": 54, "percent_of_heat": 2.3}, {"branch": 1, "at": "q = (1/11, 1/11, 1/7)", "equivalent_wavevectors": 8, "frequency_cm-1": 11, "speed_km_per_s": 1.6, "lifetime_ps": 31, "percent_of_heat": 2.2}, {"branch": 2, "at": "q = (1/11, 0, 0)", "equivalent_wavevectors": 4, "frequency_cm-1": 11, "speed_km_per_s": 1.9, "lifetime_ps": 32, "percent_of_heat": 2.1}, {"branch": 2, "at": "q = (2/11, 1/11, 1/7)", "equivalent_wavevectors": 16, "frequency_cm-1": 19, "speed_km_per_s": 1.9, "lifetime_ps": 12, "percent_of_heat": 2.0}, {"branch": 2, "at": "q = (1/11, 0, 1/7)", "equivalent_wavevectors": 8, "frequency_cm-1": 12, "speed_km_per_s": 1.8, "lifetime_ps": 22, "percent_of_heat": 2.0}], "heat_capacity_weighted_anharmonic_linewidth_percent_of_frequency": 3.9, "that_linewidth_without_four_phonon_scattering_percent": 1.8, "cubic_forces_at_classical_thermal_displacements_percent_of_harmonic": 22, "four_phonon_percent_of_heat_carrying_phonons_scattering": 24, "tunnelling_percent_of_conductivity": 14}, "ground_state": {"method": "r²SCAN+rVV10", "program": "dft", "energy_above_hull_meV_per_atom": 0, "magnetic_order": "none"}, "notes_on_the_results": {"notes": ["The conductivity would be 54% higher without four-phonon scattering, and unchanged in the relaxation-time approximation. The rise without four-phonon scattering is more than those collisions' share suggests, partly since it rests on modes with little other scattering, which are sampled coarsely.", "Our own correction for the longest sound waves, which phono3py's mesh samples poorly, gives 9% of the conductivity.", "The grains' walls are taken to scatter every phonon. The conductivity in grains includes 0.10 W/(m K) of tunnelling, which was calculated again with the walls' scattering added to the modes' widths. The values by axis within one grain include tunnelling.", "Tunnelling isn't calculated again for the mean values without four-phonon scattering and with one isotope of each element, but is held at 0.10 W/(m K).", "By the fitted force constants, the lowest optical mode at Γ is 46 cm⁻¹, moving the atoms mostly perpendicular to c, with 68% of its kinetic energy on Br and 28% on Cu; and the lowest mode of the waves that double the cell, at Z, is 27 cm⁻¹, moving the atoms mostly perpendicular to c, with 75% of its kinetic energy on Br and 20% on Cu. Under 40 cm⁻¹ the fit can be off by tens of cm⁻¹, and can hide a weak instability. A mode can be low because its atoms are heavy, so these shares needn't show which atom is held most loosely.", "A separate calculation of its harmonic spectrum, by frozen waves, found no imaginary mode at its own wavevectors."]}, "run_times": {"this_property": ["Drawing of randomly displaced supercells: 1 s on 4 vCPUs (AMD EPYC).", "r²SCAN+rVV10 single point, 42 runs: from 11 s (36 atoms, 2 k-points) to 22 s (36 atoms, 4 k-points) on 4 vCPUs (AMD EPYC), summing to 12 min.", "r²SCAN+rVV10 single point, 80 runs: from 8 s (60 atoms, 2 k-points) to 16 s (60 atoms, 6 k-points) on 16 vCPUs (AMD EPYC), summing to 14 min.", "r²SCAN DFPT permittivity and Born charges with their ground state (12 atoms, 75 k-points, further k-points of its own for the field's response): 14 s on 16 vCPUs (AMD EPYC).", "phono3py and FourPhonon, phonon Boltzmann transport with three-phonon scattering and randomly sampled four-phonon processes, after a fit of force constants to given forces (12 atoms, 847 three-phonon q-points): 5.3 min on 16 vCPUs (Intel Xeon).", "Together these used 6.0 vCPU-hours."]}}